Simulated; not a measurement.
{"material": "amorphous SiO₂/largely crystalline HfO₂ with an oxide layer of 50% La and 50% Tm", "family": "dipole layers between amorphous silica and largely crystalline hafnia", "design": {"dopant": "La", "codopant": "Tm", "share": 50}, "added_cations_1e14_per_cm2": {"La": 3.63, "Tm": 3.63}, "method": "Learned potentials made this structure. NEP89 quenched the two films, and PET-MAD relaxed them, and then, with every mass set to 25 u, melted the middle of the stack at 5000 K, held it at 3200 K for 4.5 ps, cooled it to 1400 K in 9 ps and then to 100 K, and relaxed it. r²SCAN in our DFT code at 500 eV (PAW, Γ point, dipole correction) then relaxed it for up to 12 steps, towards 0.12 eV/Å. Atoms tagged 0 stayed where the potentials put them, and those tagged 2 moved as one body. The undoped stacks' and crystalline oxides' values were calculated beforehand in our DFT code, with the same PAW files. A threshold shift is the vacuum step of a blank, which is the same stack with a layer of HfO₂, less this stack's. The learned potential is poor for open 4f shells, so it melted Lu in place of Tm, and only the DFT relaxation tells the two apart. There Tm is trivalent, with its 4f electrons held in the core, so their levels are left out of the gap.", "check_against_measurements": "This method missed its check: for six elements, differences between mean shifts were 0.32 V off, where 0.25 was allowed and predicting no change gives 0.44. That supports a large change's direction, and not its size. The other quantities are unchecked. No measured shift was compared for Tm.", "limits": "There is no silicon channel, gate metal or fixed charge, and the layer was put at the interface by hand. The potentials have no explicit long-range electrostatics. PET-MAD's energies favour large dipoles more than r²SCAN's do, so it probably exaggerates differences between layers. The slab's free faces can set its gap. The melt's height is fixed by an assumed volume for each oxide, which the added thickness mostly repeats.", "note": "This is one small glass. Its step scatters from glass to glass by 0.6 to 1.2 V, depending on the layer, so only the mean of many is a prediction. A state's shares are as our DFT code divides it among the atoms, and another division would give other shares.", "caution": "Some of these results are doubtful; see the notes after them.", "zero_of_the_shifts": "The blank only adds HfO₂ to HfO₂, which should shift nothing, yet its vacuum step lies 0.26 ± 0.05 V from that of the stack with no layer, for an unknown cause. So the zero of these shifts is unsure by about that much, and those from the blank were mostly more negative than the measured ones.", "threshold_shift_of_all_cells_V": {"mean": -0.441, "standard_error": 0.075, "cells": 128, "mean_from_the_stack_with_no_layer": -0.177}, "r2SCAN": {"vacuum_step_hafnia_less_silica_eV": -1.919, "slab_gap_eV": 3.936, "highest_filled_state_shares": {"O": 0.96, "Si": 0.02, "Hf": 0.01, "Tm": 0.0, "La": 0.01}, "lowest_empty_state_shares": {"O": 0.4, "Si": 0.0, "Hf": 0.6, "Tm": 0.0, "La": 0.0}, "threshold_shift_V": 0.55, "largest_force_left_eV_per_angstrom": 0.645, "dopants": {"La": {"effective_coordination_number": 5.71, "oxygen_bond_angstrom": 2.445, "share_of_its_oxygens_on_Si": 0.65, "share_of_its_oxygens_on_Hf": 0.35}, "Tm": {"effective_coordination_number": 5.71, "oxygen_bond_angstrom": 2.226, "share_of_its_oxygens_on_Si": 0.48, "share_of_its_oxygens_on_Hf": 0.61}}, "Si_O_Si_bridges": 38, "oxygens_on_one_Si": 20, "O_O_bonds": 0}, "structure_from_the_learned_potentials": {"cell_angstrom": [10.5, 10.5, 29.0], "elements": "O O Si O O O O Si Si O O Si O O O Si O O Si Si Si O O Si O O O Si O O Si Si O O O O O Si Si O O O Si Si O O Si O O Si O O O O O O O O O Si O Si Si O O O O Si Si O O Si Hf O O O Hf Hf O O O Hf O Hf O Hf Hf O O Hf Hf O O O O Hf O O O O Hf Hf O Hf Hf O O O O O O O O O Hf Hf Hf Hf O O O O O Hf O O Hf O O O O Hf O O O Hf Hf O O O Hf O O O Tm O O O La O O Tm O O O O O O La La O Tm La Tm", "tags": "10001011101011000110110111110011001110110101000100010101111001010000100011221212111121222222212221121212211211221112122212211111111212221122122111111111111111111111", "positions_angstrom": [[9.56, 3.254, 9.806], [0.514, 7.755, 7.96], [7.578, 5.099, 5.998], [5.448, 2.96, 7.352], [8.265, 9.555, 10.059], [6.96, 9.418, 5.781], [1.931, 6.406, 12.426], [10.143, 10.168, 16.348], [2.552, 0.633, 9.364], [1.35, 4.02, 5.414], [0.274, 9.01, 11.143], [0.034, 3.964, 6.398], [1.223, 1.616, 9.405], [10.004, 8.61, 15.976], [3.249, 5.728, 5.644], [6.077, 6.374, 8.252], [7.47, 6.648, 5.424], [9.689, 5.979, 9.542], [10.139, 1.75, 9.749], [3.808, 7.034, 6.408], [6.421, 1.421, 12.172], [3.389, 10.415, 18.39], [5.039, 7.69, 5.579], [7.217, 9.211, 13.155], [3.43, 3.561, 14.307], [8.711, 9.806, 12.686], [6.765, 1.128, 10.594], [3.947, 7.123, 16.537], [6.71, 7.757, 7.685], [0.316, 5.029, 7.59], [6.868, 10.329, 9.637], [9.417, 9.812, 11.186], [4.504, 6.445, 7.782], [2.979, 3.756, 7.485], [6.855, 7.993, 12.095], [0.233, 4.729, 11.544], [9.486, 3.439, 14.333], [4.164, 3.02, 8.309], [9.395, 4.736, 10.577], [7.249, 8.754, 14.672], [4.05, 3.232, 5.161], [1.772, 6.014, 9.691], [5.555, 2.891, 5.746], [4.624, 4.438, 14.953], [9.461, 0.794, 8.592], [3.743, 1.508, 8.718], [9.966, 0.881, 7.062], [5.716, 9.226, 9.993], [0.534, 10.145, 6.75], [2.902, 4.169, 5.894], [2.411, 9.718, 8.489], [6.185, 6.54, 9.882], [6.595, 4.036, 5.234], [9.084, 10.412, 17.587], [0.008, 2.388, 6.786], [2.873, 0.324, 10.908], [2.744, 4.117, 11.526], [5.102, 2.338, 12.228], [4.359, 7.419, 11.459], [0.559, 6.25, 8.6], [9.084, 4.483, 5.832], [5.772, 7.859, 10.864], [1.488, 8.949, 7.404], [4.662, 3.904, 9.537], [8.576, 0.774, 6.252], [6.12, 1.372, 5.571], [6.996, 5.216, 7.533], [7.029, 0.372, 6.507], [1.733, 5.348, 11.218], [2.605, 8.134, 6.518], [6.599, 0.377, 8.131], [6.583, 7.89, 6.06], [9.628, 1.7, 13.461], [2.847, 8.614, 20.181], [6.476, 5.423, 23.831], [1.556, 0.175, 22.025], [1.431, 5.568, 18.376], [2.668, 8.922, 22.307], [8.161, 1.832, 20.221], [9.333, 3.673, 21.826], [7.995, 5.458, 20.187], [9.479, 6.675, 15.933], [5.488, 8.748, 19.738], [8.997, 3.606, 19.554], [4.033, 1.925, 23.795], [1.842, 8.991, 18.52], [0.081, 0.171, 23.412], [4.086, 0.175, 21.831], [9.282, 1.924, 23.786], [2.67, 1.924, 22.316], [7.917, 5.422, 22.303], [9.28, 5.427, 23.782], [6.477, 8.918, 23.831], [2.783, 1.944, 20.197], [1.224, 1.923, 23.839], [5.332, 0.169, 23.416], [4.084, 3.672, 21.832], [3.835, 5.77, 15.646], [2.363, 3.762, 18.375], [6.803, 3.67, 22.024], [3.9, 3.809, 19.761], [5.331, 7.17, 23.409], [5.744, 4.861, 13.856], [5.331, 3.671, 23.417], [7.919, 1.922, 22.308], [7.757, 5.681, 15.701], [10.437, 2.233, 18.87], [1.554, 3.673, 22.025], [5.05, 2.341, 19.106], [0.804, 10.392, 19.44], [9.331, 7.171, 21.82], [6.804, 0.171, 22.021], [2.809, 0.048, 13.597], [3.014, 7.031, 17.973], [4.848, 0.126, 19.717], [0.079, 3.672, 23.414], [9.179, 7.039, 19.64], [2.667, 5.424, 22.309], [1.223, 5.425, 23.833], [9.335, 0.176, 21.824], [5.18, 5.328, 19.238], [4.082, 7.17, 21.825], [6.476, 1.919, 23.835], [1.848, 1.665, 18.448], [7.853, 3.665, 18.036], [5.297, 0.391, 15.867], [9.326, 0.301, 19.599], [6.229, 0.402, 18.301], [2.776, 5.591, 20.188], [8.51, 8.963, 20.072], [0.973, 2.324, 13.106], [0.078, 7.172, 23.406], [10.368, 5.168, 19.444], [1.55, 7.173, 22.014], [4.034, 8.92, 23.781], [7.917, 8.921, 22.301], [5.215, 1.921, 17.101], [6.175, 10.442, 12.861], [6.801, 7.172, 22.014], [1.225, 8.919, 23.831], [4.343, 7.13, 19.739], [9.283, 8.923, 23.776], [4.032, 5.425, 23.786], [9.776, 6.118, 14.089], [6.771, 5.353, 17.549], [5.409, 7.26, 17.22], [3.224, 1.873, 16.836], [5.435, 3.779, 16.26], [1.103, 4.559, 14.089], [0.494, 7.525, 18.756], [8.087, 4.826, 11.501], [3.205, 0.013, 15.601], [1.207, 10.433, 16.891], [3.32, 8.422, 15.871], [7.68, 2.157, 12.891], [9.835, 0.632, 15.111], [9.787, 0.98, 11.173], [0.591, 5.592, 16.55], [5.085, 4.737, 11.476], [6.883, 9.187, 16.889], [8.289, 7.038, 17.844], [8.007, 4.81, 13.728], [2.415, 8.733, 12.07], [2.981, 1.898, 12.502]]}, "structure_after_r2SCAN": {"cell_angstrom": [10.5, 10.5, 29.0], "elements": "O O Si O O O O Si Si O O Si O O O Si O O Si Si Si O O Si O O O Si O O Si Si O O O O O Si Si O O O Si Si O O Si O O Si O O O O O O O O O Si O Si Si O O O O Si Si O O Si Hf O O O Hf Hf O O O Hf O Hf O Hf Hf O O Hf Hf O O O O Hf O O O O Hf Hf O Hf Hf O O O O O O O O O Hf Hf Hf Hf O O O O O Hf O O Hf O O O O Hf O O O Hf Hf O O O Hf O O O Tm O O O La O O Tm O O O O O O La La O Tm La Tm", "tags": "10001011101011000110110111110011001110110101000100010101111001010000100011221212111121222222212221121212211211221112122212211111111212221122122111111111111111111111", "positions_angstrom": [[9.579, 3.232, 9.754], [0.514, 7.755, 7.96], [7.578, 5.099, 5.998], [5.448, 2.96, 7.352], [8.304, 9.436, 9.924], [6.96, 9.418, 5.781], [1.827, 6.441, 12.409], [10.057, 9.958, 16.07], [2.576, 0.607, 9.371], [1.35, 4.02, 5.414], [0.382, 9.031, 10.987], [0.034, 3.964, 6.398], [1.244, 1.586, 9.444], [10.426, 8.361, 16.086], [3.249, 5.728, 5.644], [6.077, 6.374, 8.252], [7.47, 6.648, 5.424], [9.679, 5.973, 9.532], [10.156, 1.735, 9.731], [3.808, 7.034, 6.408], [6.45, 1.263, 12.213], [3.126, 9.927, 17.954], [5.039, 7.69, 5.579], [7.394, 9.009, 13.132], [3.27, 3.221, 14.29], [8.806, 9.616, 12.534], [6.833, 0.969, 10.652], [3.711, 6.914, 16.199], [6.71, 7.757, 7.685], [0.316, 5.029, 7.59], [6.899, 10.245, 9.601], [9.468, 9.719, 11.029], [4.504, 6.445, 7.782], [2.979, 3.756, 7.485], [6.873, 7.866, 12.078], [0.244, 4.7, 11.476], [9.516, 3.222, 14.314], [4.164, 3.02, 8.309], [9.39, 4.702, 10.533], [7.649, 8.383, 14.62], [4.05, 3.232, 5.161], [1.781, 6.018, 9.673], [5.555, 2.891, 5.746], [4.406, 4.217, 14.855], [9.461, 0.794, 8.592], [3.743, 1.508, 8.718], [9.966, 0.881, 7.062], [5.738, 9.162, 9.984], [0.534, 10.145, 6.75], [2.902, 4.169, 5.894], [2.411, 9.718, 8.489], [6.2, 6.502, 9.875], [6.595, 4.036, 5.234], [8.823, 10.134, 17.161], [0.008, 2.388, 6.786], [2.939, 0.258, 10.893], [2.764, 4.187, 11.567], [5.13, 2.169, 12.23], [4.37, 7.362, 11.455], [0.559, 6.25, 8.6], [9.084, 4.483, 5.832], [5.779, 7.805, 10.859], [1.488, 8.949, 7.404], [4.651, 3.895, 9.532], [8.576, 0.774, 6.252], [6.12, 1.372, 5.571], [6.996, 5.216, 7.533], [7.029, 0.372, 6.507], [1.727, 5.377, 11.198], [2.605, 8.134, 6.518], [6.599, 0.377, 8.131], [6.583, 7.89, 6.06], [9.65, 1.559, 13.28], [2.428, 8.292, 19.776], [6.066, 5.078, 23.418], [1.147, -0.17, 21.612], [1.044, 5.321, 18.032], [2.258, 8.577, 21.894], [7.818, 1.498, 19.863], [8.924, 3.329, 21.413], [7.57, 5.135, 19.668], [9.175, 6.625, 15.552], [5.11, 8.424, 19.428], [8.604, 3.236, 19.176], [3.624, 1.58, 23.382], [1.442, 8.712, 18.064], [-0.328, -0.173, 22.999], [3.677, -0.169, 21.418], [8.872, 1.58, 23.373], [2.261, 1.58, 21.903], [7.508, 5.078, 21.89], [8.871, 5.083, 23.369], [6.067, 8.573, 23.418], [2.454, 1.561, 19.799], [0.815, 1.578, 23.426], [4.922, -0.176, 23.003], [3.674, 3.327, 21.419], [3.497, 5.595, 15.274], [1.844, 3.475, 18.02], [6.393, 3.326, 21.611], [3.531, 3.437, 19.299], [4.921, 6.825, 22.996], [5.574, 4.61, 13.8], [4.922, 3.326, 23.004], [7.51, 1.577, 21.896], [7.668, 5.324, 15.589], [10.031, 1.941, 18.515], [1.144, 3.328, 21.612], [4.919, 1.993, 19.195], [0.418, 10.087, 19.038], [8.922, 6.827, 21.407], [6.394, -0.174, 21.608], [2.739, 0.05, 13.616], [2.647, 6.836, 17.52], [4.454, -0.174, 19.403], [-0.331, 3.328, 23.001], [8.856, 6.746, 19.263], [2.258, 5.08, 21.896], [0.814, 5.08, 23.42], [8.926, -0.168, 21.411], [4.771, 4.989, 18.91], [3.672, 6.825, 21.412], [6.067, 1.574, 23.422], [1.484, 1.414, 18.077], [7.261, 3.094, 17.713], [5.442, 0.437, 15.805], [8.953, -0.03, 19.205], [6.112, 0.091, 18.264], [2.384, 5.243, 19.785], [8.132, 8.647, 19.688], [0.92, 2.271, 12.876], [-0.331, 6.827, 22.993], [9.911, 4.818, 18.941], [1.141, 6.828, 21.601], [3.624, 8.576, 23.368], [7.508, 8.577, 21.888], [5.518, 1.87, 17.193], [6.363, 10.294, 13.003], [6.392, 6.827, 21.601], [0.816, 8.575, 23.418], [3.937, 6.844, 19.335], [8.873, 8.578, 23.364], [3.622, 5.08, 23.374], [9.487, 5.947, 13.794], [6.544, 5.149, 17.391], [5.127, 6.879, 16.995], [3.395, 1.759, 17.07], [5.159, 3.746, 16.239], [0.999, 4.482, 13.968], [0.212, 7.189, 18.64], [8.055, 4.694, 11.426], [3.332, 0.031, 15.611], [1.065, 10.529, 16.58], [3.516, 8.361, 15.534], [7.673, 2.125, 12.883], [9.74, 0.26, 14.745], [9.729, 0.92, 11.111], [0.271, 5.502, 16.197], [5.108, 4.719, 11.436], [6.537, 8.948, 16.725], [7.993, 6.966, 17.484], [7.876, 4.399, 13.642], [2.456, 8.709, 12.106], [2.982, 1.843, 12.484]]}, "notes_on_the_results": {"known_limit": "Where our DFT code holds a lanthanide's 4f shell in the core, it uses pslibrary's PAW files with an added f projector. That projector was set by agreement with VASP, so a repeat in VASP isn't wholly independent. "}, "run_times": ["melt and quench of 2 cells with the learned potential PET-MAD, 64 runs (164 atoms): 2,121 to 5,505 s each on 4 vCPUs (AMD EPYC, Intel Xeon).", "r²SCAN relaxation in our DFT code, 128 runs (164 atoms): 119 to 1,366 s each on 16 vCPUs (AMD EPYC, Intel Xeon).", "HSE06 single point in our DFT code, 4 runs (164 atoms): 464 to 1,400 s each on 16 vCPUs (AMD EPYC, Intel Xeon)."]}